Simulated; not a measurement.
{"formula": "Ba2MgO2Cl2", "space_group": "I4/mmm", "property": "refractive index and optical absorption", "method": {"name": "r²SCAN by independent particles, moved to HSE06's gap, without excitons, local fields, phonons or spin–orbit coupling", "program": "dft", "known_error": "In our tests on 54 crystals with direct gaps over 1.2 eV, it missed the refractive index measured below the gap by 3% on average, while Abbe numbers were about a quarter too high, and absorption near the edge was often only half the measured."}, "notes": ["Coordinates of k are in the reciprocal axes of the conventional cell.", "The remaining notes are on the crystal's structure and ground state.", "The gap in r²SCAN is typically 20 to 30% too narrow, by our tests."], "structure": {"cell": {"a": 4.239, "c": 15.884}, "sites": [["Ba", "4e", 0, 0, 0.3907], ["Mg", "2a", 0, 0, 0], ["O", "4c", 0, 0.5, 0], ["Cl", "4e", 0, 0, 0.1773]], "relaxed_in": "r²SCAN", "starting_structure": "a calculated one from the Alexandria database"}, "values": {"refractive_index_at_long_wavelengths": 1.83, "electronic_permittivity": 3.36, "refractive_index_at_589_nm": 1.86, "refractive_index_at_589_nm_by_polarisation": {"across c": 1.84, "along c": 1.89}, "birefringence_at_long_wavelengths": 0.041, "birefringence_at_589_nm": 0.046, "abbe_number": 45, "onset_of_direct_absorption_at_1_per_μm_eV": 6.01, "onset_above_band_gap_eV": 1.23, "onset_of_direct_absorption_at_10_per_μm_eV": 6.5, "direct_absorption_at_589_nm_per_μm": 0, "efficiency_of_an_ideal_solar_cell_0.5_μm_thick_by_direct_absorption_percent": 0.0}, "ground_state": {"method": "r²SCAN", "program": "dft", "energy_above_hull_meV_per_atom": 52, "magnetic_order": "none"}, "notes_on_the_results": {"notes": ["Every transition is moved up by 0.96 eV, which makes the least direct gap 4.97 eV, as in HSE06. The band gap in HSE06 is 4.78 eV, and without phonons nothing is absorbed between the two.", "The transition across r²SCAN's least direct gap, at the zone-boundary point k = (0, 0, 1), is weak: its Kane energy 2|p|²/m is 0.09 eV, as a mean over polarisations (0.13 across c and 0.00 along c). That is summed over the 2 transitions within about 0.03 eV of the lowest. The first transition at that point whose mean Kane energy is 1 eV or more lies 1.10 eV higher.", "Direct absorption that is under 1 per μm, but can still matter in a thick piece, begins at the least direct gap of 4.97 eV.", "Some polarisation reaches 1 per μm at 5.99 eV, and at 6.08 eV all of them do, a spread of 0.08 eV. By axis, it is first reached at 5.99 eV across c and 6.08 eV along c.", "Up to 12 eV, the mean ε₂, smoothed by 0.1 eV, has a peak of 6.3 at 9.7 eV.", "The onsets share the error of HSE06's gap. In our tests on crystals other than halides to which it gave 4 to 6 eV, HSE06 missed 14 measured band gaps by 0.4 eV on average, nearly always too narrow, and 28 edges of absorption by as much, either way."]}, "run_times": {"this_property": ["HSE06 single point with band energies (7 atoms, 75 k-points, bands at 3 k-points): 13 s on 16 vCPUs (Intel Xeon).", "r²SCAN single point with independent-particle optics (7 atoms, 147 k-points, 66 bands, k·p interpolation between the k-points): 24 s on 4 vCPUs (Intel Xeon).", "r²SCAN single point with independent-particle optics (7 atoms, 147 k-points, 1 k-point for the optics, 26 empty bands): 9 s on 4 vCPUs (Intel Xeon).", "Together these used 5.7 vCPU-minutes."]}}